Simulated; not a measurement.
{"formula": "La2RhPd3Si4", "space_group": "P-4m2", "property": "orbital make-up of the electronic states", "method": {"name": "r²SCAN, with Löwdin's projections of the states", "program": "our DFT code", "known_error": "In our tests on 61 crystals, our DFT code and VASP agreed within 0.05 eV on a centre and 1 point on a share nine times in ten, but another choice of orbitals often changes a share by 10 to 60% of itself, and typically moves a centre by 0.1 eV, or by 0.3 for an early metal's d and 0.7 for a metal's p."}, "notes": ["Our DFT code projects the states on free atoms' orbitals, made orthogonal by Löwdin's method, and our own script averages over energy, so counts and shares are approximate.", "A shell's centre is the mean energy of the middle 80% of its filled states, over all its element's atoms, and its marks are the means around their 10% and 90% points. Its count includes its share of the bonds, so a formally empty shell has one too.", "Energies are from the Fermi level, and states are counted down to −12 eV, or −17 for La 5d and Si 3p. A shell may have gaps between its marks, so its centre is a mean and needn't be a level. Weight in a distant band can pull a mark far out, and the centre too.", "Densities of states are of both spins, and are converged to about 5%, except beside narrow peaks and in dips. Those at the Fermi level are averaged over about 0.1 eV, so beside a steep edge they take in its tail.", "The rest of the states lies in shells that aren't named, such as most elements' outer s, or in no orbital, as between the atoms. Most metals' empty p shells aren't projected on, so their neighbours' counts and shares take in part of that weight.", "The d shell of La is wide enough to take in part of the neighbours' states, so its weight in the filled states and at the Fermi level can be too high.", "The f shell of La is empty in the free atom, so its count is mixed in from other states, and its weight in the filled states and at the Fermi level depends much on the projection."], "values": {"filled_shells": {"La 5d": {"electrons_per_atom": 2.2, "centre_eV": -2.74, "lower_mark_eV": -7.8, "upper_mark_eV": -0.3}, "La 4f": {"electrons_per_atom": 0.2, "centre_eV": -2.18, "lower_mark_eV": -5.7, "upper_mark_eV": -0.3}, "Rh 4d": {"electrons_per_atom": 8.4, "centre_eV": -2.95, "lower_mark_eV": -5.0, "upper_mark_eV": -1.3}, "Pd 4d": {"electrons_per_atom": 9.2, "centre_eV": -4.18, "lower_mark_eV": -5.8, "upper_mark_eV": -2.4}, "Si 3p": {"electrons_per_atom": 2.8, "centre_eV": -3.41, "lower_mark_eV": -6.5, "upper_mark_eV": -0.7}}, "states_at_the_fermi_level_per_eV_per_atom": 0.52, "mean_states_per_eV_per_atom_in_ranges_from_the_fermi_level": {"−1.5 to 0 eV": 0.5, "−0.3 to 0 eV": 0.53, "0 to 0.3 eV": 0.57, "0 to 1.5 eV": 0.42}, "shares_at_the_fermi_level_percent": {"Si 3p": 30, "La 5d": 27, "Rh 4d": 17, "Pd 4d": 14, "La 4f": 3, "the rest": 8}, "states_at_the_fermi_level_per_eV_per_atom_of_its_element": {"La 5d": 0.69, "La 4f": 0.068, "Rh 4d": 0.9, "Pd 4d": 0.25, "Si 3p": 0.39}}, "structure": {"cell": {"a": 4.243, "c": 10.066}, "sites": [["La", "2g", 0, 0.5, 0.2566], ["Rh", "1a", 0, 0, 0], ["Pd", "1b", 0.5, 0.5, 0], ["Pd", "2g", 0, 0.5, 0.6238], ["Si", "1c", 0.5, 0.5, 0.5], ["Si", "1d", 0, 0, 0.5], ["Si", "2g", 0, 0.5, 0.8754]], "relaxed_in": "r²SCAN", "starting_structure": "a calculated one from the Alexandria database"}, "ground_state": {"method": "r²SCAN", "program": "our DFT code", "energy_above_hull_meV_per_atom": 39, "magnetic_order": "none"}, "notes_on_the_results": {"notes": ["Within 1.5 eV of the Fermi level the density of states, per eV and atom and averaged over about 0.1 eV, is highest (0.60) at +0.20 eV. Within 1.5 eV of the Fermi level it is lowest (0.32) at the upper end of that range."]}, "run_times": {"this_property": ["Our DFT code, r²SCAN single point with density of states (10 atoms, 324 k-points, 1,792-point k-mesh for the density of states): 27 s on 16 vCPUs (AMD EPYC)."]}}